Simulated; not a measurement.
{"formula": "Co3VSe2S2", "space_group": "Cmm2", "property": "electric field gradients and quadrupole couplings", "method": {"name": "r²SCAN", "program": "dft", "known_error": "In our tests on 74 crystals, none a known magnet or with a U, 83 quadrupole couplings lay typically 10% from the measured ones, but small ones can be far off, and in four salts with nearly degenerate d orbitals Fe's Mössbauer splittings were mostly 1.6 to 3 times too large."}, "notes": ["The gradients are for atoms at rest. Vzz is the tensor's principal value of largest size. A coupling is the size of eQVzz/h, for the isotope's tabulated quadrupole moment Q (Stone, IAEA, INDC(NDS)-0833, 2021). A site's number counts its element's sites in the structure's order.", "The remaining notes are on the crystal's structure and ground state.", "r²SCAN's large moments can open a gap in a chalcogenide or pnictide of Fe, Co or Ni that is really a metal, as FeSe is, though a real gap may also be over twice as wide.", "r²SCAN can choose the wrong magnetic order, or give one to a crystal that really has none.", "r²SCAN puts the magnetic metals Cr, Fe and Co too low in energy beside many of their compounds, so this crystal's energy above the hull may be too high."], "caution": "Some of these results are doubtful; see the notes after them.", "structure": {"cell": {"a": 7.486, "b": 7.789, "c": 5.37}, "sites": [["Co", "2a", 0, 0, 0], ["Co", "4c", 0.25, 0.25, 0.4548], ["V", "2a", 0, 0, 0.5015], ["Se", "4e", 0, 0.253, 0.7416], ["S", "4d", 0.24, 0, 0.2521]], "relaxed_in": "r²SCAN", "starting_structure": "a calculated one from the Open Quantum Materials Database"}, "values": {"sites": {"Co1": {"Vzz_1e21_V_per_m2": 2.14, "asymmetry": 0.77, "isotope": "59Co", "quadrupole_coupling_size_MHz": 21.8, "highest_NQR_line_MHz": 4.37}, "Co2": {"Vzz_1e21_V_per_m2": 2.17, "asymmetry": 0.82, "isotope": "59Co", "quadrupole_coupling_size_MHz": 22.0, "highest_NQR_line_MHz": 4.38}, "V": {"Vzz_1e21_V_per_m2": -1.64, "asymmetry": 0.74, "Vzz_axis": "at 64° to its shortest bond (to S)", "isotope": "51V", "quadrupole_coupling_size_MHz": 2.06, "highest_NQR_line_MHz": 0.416}, "Se": {"Vzz_1e21_V_per_m2": -7.15, "asymmetry": 0.4}, "S": {"Vzz_1e21_V_per_m2": -3.83, "asymmetry": 0.41, "isotope": "33S", "quadrupole_coupling_size_MHz": 6.43, "highest_NQR_line_MHz": 3.3}}}, "ground_state": {"method": "r²SCAN", "program": "dft", "energy_above_hull_meV_per_atom": 33, "magnetic_order": "antiferromagnetic"}, "notes_on_the_results": {"notes": ["By Löwdin's projections, V's d orbitals hold 4.03 electrons, and dxy + dx²−y² − (dxz + dyz)/2 − dz² is −0.12, with z along the axis of Vzz. These counts move charge from anions to cations, so they compare only between sites with like neighbours, and to about 0.03 electron. A positive imbalance makes Vzz more positive, but uneven p orbitals, which aren't counted, often outweigh it.", "The gradients are those of the magnetic state, whose order, uneven filling of the orbitals or slight distortion can give a site a gradient or an asymmetry that the structure's symmetry forbids. Where it makes a site's atoms differ, the largest is given. Vzz runs from −7.15 to +5.49 at Se. An NQR line leaves out the hyperfine field of that order, which would split it.", "Where the asymmetry is near 1, Vzz's sign and axis say little.", "The remaining notes are on the crystal's structure and ground state.", "In its magnetic order, a distortion strains the crystal by up to 0.9% and shifts atoms by up to 0.07 Å, which is averaged out in the structure that is given."]}, "run_times": {"this_property": ["r²SCAN single point with electric field gradients (16 atoms, 128 k-points, spin-polarised): 49 s on 16 vCPUs (AMD EPYC).", "r²SCAN single point (16 atoms, 128 k-points, spin-polarised): 62 s on 16 vCPUs (AMD EPYC).", "Together these used 30 vCPU-minutes."]}}